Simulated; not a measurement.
{"property": "adsorption energy", "adsorbate": "SiMe2(NMe2)2", "adsorbate_name": "bis(dimethylamino)dimethylsilane", "adsorbate_formula": "C6H18N2Si", "surface": "bare C54-TiSi₂(001)", "series": ["Adsorption of SiMe2(NMe2)2 on bare silicides and aluminides, changing the compound"], "definition": "The energy of the slab with one adsorbate, less those of the relaxed clean slab and the free adsorbate, so that a negative one means binding. It has no zero-point, thermal or spin–orbit term.", "method": "Plane-wave PAW DFT, with a dipole correction and Gaussian smearing of 0.2 eV, extrapolated to none. r²SCAN+rVV10 relaxed the slabs at a cutoff of 570 eV with a shifted 2×2 mesh, and their energies are single points with a Γ-centred 3×3 mesh. rev-vdW-DF2, vdW-DF2 and optB88-vdW each relaxed the lowest structure and its references again, with no search of its own (so a looser form may be lower in it) and with the slab scaled to its own lattice, at 510 eV (570 for vdW-DF2 and optB88-vdW). The free adsorbate is in a box, at Γ with 0.01 eV of smearing, relaxed from a conformer that the learned potential OrbMol chose. The DFT code's cutoffs are the middle of a smooth edge, and its single points have its search for lower electronic states. The slab's runs have no spin.", "slab": "The slab was cut from the bulk crystal, with 4 atomic layers. The lowest 2 are held at the bulk's places. Its cell has 32 Ti and 64 Si, and one adsorbate on one side, which is 0.64 per nm².", "search": "The learned potential PET-MAD with D3 and another learned potential proposed poses from 240 starts and 48 further moves. DFT took a few steps in 10 trials, and went on to relax 4. The search was for the whole molecule, and didn't look for its reactions, whose products may lie much lower. Starts were put in contact, so a barrier may lie between the gas and a structure here.", "known_errors": "This sort of face wasn't checked against measurements. On others r²SCAN+rVV10 mostly bound small adsorbates too strongly, with mean errors of 23% for atoms, radicals and CO on bare metals, 31% for other molecules there and 41% on bare conducting compounds. Against the RPA on its own structures, on Cu, Ru, Mo and TiN, r²SCAN+rVV10 bound molecules more strongly by 0.42 eV on average (44%, in 38 cases), and atoms and radicals by 0.45 eV (12%, in 17). rev-vdW-DF2 did so by 21% and 13%. In 70 random cases, two searches that were at least as thorough as this one differed by over 0.05 eV in five (by up to 1.2 eV, or about 50%), and in a sixth only one of them found a minimum with the molecule whole. So a lower structure is missed in a few per cent or more. In 25 cases, 1.3 to 2 times the area moved the energy by 0.02 eV on average (1%), and 0.19 at most. On ten metallic faces two more held layers moved CO's and O's energies by 0.06 eV on average (2%), and by 0.13 at most.", "notes": ["This four-layer slab takes a slight (2×1) distortion, which is calculated and not a measured one.", "The energies here count from a higher, metastable form."], "adsorption_energy_eV": {"r²SCAN+rVV10": -1.28, "rev-vdW-DF2": -1.22, "vdW-DF2": null, "optB88-vdW": null}, "why_null": {"vdW-DF2": "The slab doesn't keep its form in that functional, where atoms of the clean one moved by up to 1.0 Å.", "optB88-vdW": "The slab doesn't keep its form in that functional, where atoms of the clean one moved by up to 1.1 Å."}, "agreement": "The 2 functionals agree on the sign. They span 0.06 eV, or 5% of r²SCAN+rVV10's value.", "log10_of_the_desorption_rate_per_s": {"about": "Only an estimate, which takes the binding energy for the barrier. Its prefactor of 1e16 per second is assumed, and could be off by two or three powers of ten. Each 0.1 eV of error in the energy is about another, and r²SCAN+rVV10 mostly binds too strongly, so the true rate is probably higher, and may lie outside the range. A reaction may come first.", "150 °C": {"r²SCAN+rVV10": 1, "range_over_the_functionals": [1, 1]}, "300 °C": {"r²SCAN+rVV10": 5, "range_over_the_functionals": [5, 5]}}, "in_r²SCAN+rVV10": {"geometry": {"about": "A bond here is a distance within 0.4 Å of the sum of two covalent radii, or 0.3 Å with H.", "binding": "1 of its N is bonded to 1 Ti of the surface.", "bonds_to_the_surface": {"adsorbate N (which had bonds to 2 C and 1 Si) to surface Ti": {"ang": [2.47], "bond_index_ICOBI": [0.28]}}, "height_of_its_lowest_N_over_the_outermost_Si_and_Ti_ang": 2.66, "its_most_changed_bonds_free_and_adsorbed_ang": {"Si–N": [[1.724, 1.825], [1.724, 1.726]], "C–N": [[1.445, 1.491], [1.448, 1.487], [1.445, 1.452], [1.448, 1.445]], "C–H": [[1.098, 1.114], [1.098, 1.091], [1.098, 1.093], [1.1, 1.096]]}, "angles_free_and_adsorbed_deg": {"at its bonded N": [[112.5, 120.1, 124.5], [106.3, 106.7, 108.0]]}, "largest_move_in_the_slab_but_for_H_ang": {"Ti": 0.23}, "shortest_distance_to_its_periodic_images_ang": 6.34}, "parts_of_the_energy_eV": {"straining_the_slab": 0.2, "straining_the_adsorbate": 0.52, "between_its_periodic_images_without_the_slab": 0.0, "joining_the_two_in_those_shapes": -2.0}, "rVV10's_term_within_the_whole_eV": -0.68, "bader_charges_e": {"net_on_the_adsorbate's_atoms": -0.1, "at_its_closest_bonds_before_and_after": {"adsorbate N (which had bonds to 2 C and 1 Si)": [-1.53, -1.46], "surface Ti": [1.23, 1.34]}}, "dipole_of_the_free_adsorbate_debye": 0.06, "work_function_clean_and_covered_eV": [3.84, 2.95], "d_band_centre_of_the_clean_site_from_the_fermi_level_eV": {"Ti": 0.97}, "other_relaxed_structures": [{"binding": "1 of its N is bonded to 1 Ti of the surface; 1 of its C is bonded to 1 Ti of the surface.", "closest_bonds": ["adsorbate N (which had bonds to 2 C and 1 Si) to surface Ti, 2.50 Å", "adsorbate C (which had bonds to 3 H and 1 N) to surface Ti, 2.76 Å"], "energy_from_the_same_zero_eV": -1.28}, {"binding": "1 of its H is bonded to 1 Ti of the surface.", "closest_bonds": ["adsorbate H (which had bonds to 1 C) to surface Ti, 2.18 Å"], "energy_from_the_same_zero_eV": -1.11}], "structure": {"about": "In Å, from the slab's nearest atom, with z along the outward normal.", "cell_ang": [[12.547, 0.0, 0.0], [-1.763, 12.492, 0.0], [0.0, 0.0, 27.0]], "adsorbate": ["Si -2.39 2.17 3.65", "C -3.03 2.02 5.40", "H -2.18 1.71 6.02", "H -3.40 2.96 5.82", "H -3.81 1.27 5.53", "C -0.86 3.22 3.68", "H -1.05 4.16 4.22", "H -0.48 3.48 2.69", "H -0.07 2.70 4.23", "C -4.99 2.35 2.99", "N -3.69 2.99 2.66", "C -3.78 4.40 3.15", "H -5.79 2.85 2.44", "H -4.98 1.30 2.68", "H -5.21 2.42 4.06", "H -4.65 4.88 2.70", "H -2.89 4.95 2.86", "H -3.90 4.43 4.24", "C -2.82 -0.57 3.47", "N -2.01 0.58 3.12", "C -0.66 0.19 2.77", "H -3.84 -0.28 3.73", "H -2.40 -1.13 4.32", "H -2.88 -1.27 2.62", "H -0.08 1.03 2.37", "H -0.69 -0.65 2.04", "H -0.10 -0.22 3.63"], "nearest_atoms_of_the_slab": ["Ti 0.00 0.00 0.00", "Ti -3.51 3.12 0.20", "Si -6.25 3.82 -0.06", "Si -5.26 0.72 -0.06", "Si -4.39 5.81 0.04", "Si -0.79 2.66 -0.01", "Si -1.63 -2.37 -0.05", "Ti -4.31 -1.67 -0.04", "Si -1.66 5.06 0.03", "Si 0.90 -2.45 -0.01", "Si 1.91 1.92 0.05", "Si -2.72 0.68 -0.04", "Ti 1.11 4.59 -0.04", "Ti -7.90 1.46 -0.05"]}}, "as_the_other_functionals_relaxed_it": {"rev-vdW-DF2": {"lattice_longer_by_percent": 0.6, "bond_from_its_N_to_Ti_ang": 2.47}}, "orbital_levels_from_the_vacuum_eV": {"about": "An empty level within 1.2 eV of the vacuum is left out.", "r²SCAN+rVV10": {"free_adsorbate": {"highest_filled": -4.92}}}, "runs_below": "They are those on the slab with its adsorbate, and any that ran out of memory. The references' had like inputs, and are left out with their warnings. The first steps were stopped after six on purpose, which the DFT code can call a failure.", "run_times": ["relaxations with a learned potential, and not DFT (123 atoms): 53 s on one shared H100.", "search for poses with the learned potential PET-MAD-S 1.6.0 and D3 (123 atoms): 1,100 s on 16 vCPUs (Intel Xeon).", "r²SCAN+rVV10 first steps from several poses in the DFT code, 3 runs (123 atoms): 990 to 1,829 s each on 8 vCPUs (Intel Xeon).", "r²SCAN+rVV10 relaxation, 4 runs (123 atoms): 253 to 594 s each on 8 vCPUs (AMD EPYC, Intel Xeon).", "r²SCAN+rVV10 single point, 4 runs (123 atoms): 349 to 740 s each on 16 vCPUs (AMD EPYC, Intel Xeon).", "rev-vdW-DF2 relaxation (123 atoms): 752 s on 8 vCPUs (Intel Xeon).", "rev-vdW-DF2 single point (123 atoms): 205 s on 16 vCPUs (Intel Xeon).", "vdW-DF2 relaxation (123 atoms): 1,519 s on 8 vCPUs (Intel Xeon).", "vdW-DF2 single point (123 atoms): 172 s on 16 vCPUs (Intel Xeon).", "optB88-vdW relaxation (123 atoms): 778 s on 8 vCPUs (AMD EPYC).", "optB88-vdW single point (123 atoms): 71 s on 16 vCPUs (AMD EPYC)."]}